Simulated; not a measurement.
{"film": "amorphous WO₃", "guest": "Be", "method": "Plane-wave PAW DFT in our DFT code, at Γ, in fixed periodic cells with one added atom of the guest. Many starts were proposed by a learned potential, and r²SCAN found every structure here, with a cutoff of 330 eV, coarse grids and a held total spin. Energies are single points at those structures, with a free spin and the program's search for lower electronic states, in r²SCAN, r²SCAN+rVV10 and PBEsol at 570 eV, and in HSE06 and DD-PBE0 at 510 eV. (The cutoffs are smooth, and the program's warnings quote their upper ends, 10% higher.) Another method may prefer another site, spin or path than r²SCAN's. DD-PBE0 is PBE0 with 1/ε∞ of exact exchange, here 0.29. A full shell with a wide gap was tested for a magnetic state only in r²SCAN. There is no spin–orbit coupling, and no thermal or zero-point term. A cell's highest filled and lowest empty Kohn–Sham levels are given where they lie at the guest, shifted for its images, which can put them outside the gap.", "cells": "The film is modelled by 6 periodic cells, with no surface, which were chosen from 7 for a low energy and a wide gap. First the learned potential PET-MAD-S 1.6 quenched them from the melt at a median rate of about 70 K/ps, with springs to keep hot anions from pairing. r²SCAN, in an earlier build of our DFT code, then aged each by keeping whichever of over 100 local disturbances lowered it, and r²SCAN+rVV10 relaxed it to zero stress. The cells that are wide enough to use are open ones, with large voids and many terminal O. This record uses 2 of them.", "check_against_measurements": "We found no measured energy of solution or charge level to check these against. Ten ions' bonds in silica, two silicate glasses and As₂Se₃ were a mean of 3.7% from those in X-ray absorption, and mostly too long, which missed our mark of 3%. The measured ions have compensating charges nearby, which these lack, and six are in a glass of another composition.", "known_errors": "Cells scatter by a median 0.14 eV, and in 10 trials another seed's first search moved the stablest energy by a mean of 0.15 eV (each about 6% of a typical one), and at worst by 0.65 eV. In cells four times as large, 9 energies at charge +1 moved by a mean of 0.02 eV (about 1%), 16 at +2 by 0.10 eV (2%), and 10 at higher charges by 0.25 eV (5%), and at worst by 0.53 eV. About a tenth of charged sites have a potential that is centred away from the guest, and can be further off. VASP's r²SCAN, at the same structures, differed from 21 energies of solution by a mean of 0.04 eV (1.5%). A search twice as hard found a site over 0.1 eV lower for 16 of 81 charges, and ended that much higher for 3. Real films have rarer and deeper sites, and other defects, than a few small cells do, and their density may differ.", "film_alone": {"atoms_in_a_cell": {"O": 81, "W": 27}, "density_g_per_cm3": 5.0, "gap_at_Γ_eV": {"r²SCAN": 2.71, "r²SCAN+rVV10": 2.71, "PBEsol": 2.35, "HSE06": 3.7, "DD-PBE0": 4.81}}, "definitions": "An energy of solution is that of moving one atom from its own crystal (hcp Be, relaxed in each semilocal method on a dense mesh), or from the vacuum, to the lowest site found in a cell. Any electrons go to or from the middle of that method's gap. A real contact sets another Fermi level, and each eV higher adds the charge × 1 eV, so a negative energy needn't mean that the metal dissolves. A charge is the whole cell's, and needn't be the guest's oxidation state. Its images are corrected by Kumagai and Oba's scheme. Charges from 0 to +2 were tried. A learned potential relaxed over 100 starts in a cell, in its voids and its bonds, and at each charge r²SCAN relaxed the lowest few and some others. In cell 1 r²SCAN also started from low sites found there for Zn and Ru. The guest replaces no atom, so a slow reaction with the film could end lower. A charge has values only if r²SCAN leaves no loose electron, hole or spin in the film in at least half of the cells, though the film's own bonds may take up or give a pair of electrons. A level under 0 or over the gap lies in a band. Two of the film's atoms count as bonded up to 0.33 Å over their covalent radii's sum, unless both are Si, Ge, B or P and they share two or more N, O or C neighbours. A bond is listed as broken or made only if their distance also changes by over 0.5 Å, and a metal's contacts with metals, Si or Ge aren't listed.", "stablest_charge_at_mid-gap": {"r²SCAN": "+2", "r²SCAN+rVV10": "+2", "PBEsol": "+2", "HSE06": "+2", "DD-PBE0": "+2"}, "its_mean_energy_of_solution_eV": {"from_its_crystal": {"r²SCAN": -6.35, "r²SCAN+rVV10": -6.03, "PBEsol": -5.86}, "from_the_free_atom": {"r²SCAN": -10.15, "r²SCAN+rVV10": -9.91, "PBEsol": -9.84, "HSE06": -11.05, "DD-PBE0": -11.2}}, "methods_agree_on": {"the_sign_from_its_crystal": true, "the_sign_from_the_free_atom": true}, "by_charge": {"+2": {"mean_from_its_crystal_eV": {"r²SCAN": -6.35, "r²SCAN+rVV10": -6.03, "PBEsol": -5.86}, "mean_from_the_free_atom_eV": {"r²SCAN": -10.15, "r²SCAN+rVV10": -9.91, "PBEsol": -9.84, "HSE06": -11.05, "DD-PBE0": -11.2}, "r²SCAN_lowest_sites": {"cell 1": {"from_its_crystal_eV": -5.97, "charge_correction_in_that_eV": 0.28, "film's_bonds_changed": {"broken": {"W–O": 3}, "made": {"W–O": 4}}, "neighbours_Å": "O 1.54, O 1.55, O 1.55", "guest's_Bader_charge_e": 1.77, "cell's_moment_μB": 0, "atoms_within_3.6_Å_of_the_guest_xyz": "O -1.08 -1.09 -0.18; O -0.26 1.39 -0.62; O 1.35 -0.25 0.71; W -1.31 2.35 -1.70; W -1.88 -2.56 -0.83; W 3.01 -0.65 1.19"}, "cell 2": {"from_its_crystal_eV": -6.74, "charge_correction_in_that_eV": 0.38, "film's_bonds_changed": {"broken": {"W–O": 19}, "made": {"W–O": 13}}, "neighbours_Å": "O 1.60, O 1.62, O 1.62, O 1.66", "guest's_Bader_charge_e": 1.78, "cell's_moment_μB": 0, "atoms_within_3.6_Å_of_the_guest_xyz": "O 0.72 1.39 -0.31; O 0.64 -0.73 1.29; O -1.58 0.14 0.36; O 0.32 -0.97 -1.30; W 1.88 -1.10 -2.15; W 2.40 1.91 -0.53; O 2.89 0.18 -1.33; W -3.10 -0.67 0.51; W 1.36 -2.16 2.04; O -2.58 -2.38 0.15; O 2.12 -2.80 0.50"}}}}, "charges_with_no_value": {"0": "In r²SCAN an electron lies in the film, away from the guest, in most or all of the cells.", "+1": "In r²SCAN an electron lies in the film, away from the guest, in most or all of the cells."}, "doubts": ["Some of these results are doubtful; see the notes after them."], "notes_on_the_results": {"doubts": ["At charge +2 in cell 1, a site that was lower only by the film's own settling was passed over.", "At charge +2 in cell 1, the film ends 0.14 eV lower in r²SCAN once the guest is taken out again, and that gain isn't counted.", "At charge +2 in cell 2, the film ends 0.79 eV lower in r²SCAN once the guest is taken out again, and that gain isn't counted."]}, "run_times": ["the guest's starting places, by geometry alone, 2 runs: 5 to 6 s each on 4 vCPUs (AMD EPYC 9755).", "relaxations with a learned potential, and not DFT, 12 runs (109 atoms): 3 to 10 s each on one shared H100.", "relaxations at each charge, in r²SCAN at the searches' cutoff, in our DFT code, 2 runs (109 atoms): 62 s each on one H100.", "relaxations at each charge, in r²SCAN at the searches' cutoff, in our DFT code, 3 runs (109 atoms): 2 to 753 s each on 4 vCPUs (AMD EPYC 9755).", "single points in r²SCAN, then r²SCAN+rVV10, then PBEsol, with the search for lower states, in our DFT code, 4 runs (108 to 109 atoms): 149 to 263 s each on 8 vCPUs (AMD EPYC, AMD EPYC 9755).", "single points in HSE06, then DD-PBE0, with the search for lower states, in our DFT code, 2 runs (108 atoms): 16 to 29 s each on one H200.", "relaxations of the film with the guest taken out, in r²SCAN at the searches' cutoff, in our DFT code, 3 runs (108 atoms): 142 to 219 s each on 4 vCPUs (AMD EPYC 9755).", "single points in r²SCAN, with the search for lower states, in our DFT code, 3 runs (108 atoms): 94 to 237 s each on 8 vCPUs (AMD EPYC 9755).", "single points in HSE06, then DD-PBE0, with the search for lower states, in our DFT code, 2 runs (109 atoms): 21 to 31 s each on one H100.", "the free atom in r²SCAN, in our DFT code (1 atoms): 161 s on 8 vCPUs (AMD EPYC).", "the free atom in r²SCAN+rVV10, in our DFT code (1 atoms): 165 s on 8 vCPUs (AMD EPYC).", "the free atom in PBEsol, in our DFT code (1 atoms): 28 s on 8 vCPUs (AMD EPYC).", "the free atom in HSE06, in our DFT code (1 atoms): 61 s on 8 vCPUs (AMD EPYC).", "the free atom in DD-PBE0, in our DFT code (1 atoms): 47 s on 8 vCPUs (AMD EPYC 9755).", "the guest's own crystal, relaxed in r²SCAN, in our DFT code (2 atoms): 19 s on 8 vCPUs (AMD EPYC).", "the guest's own crystal, relaxed in r²SCAN+rVV10, in our DFT code (2 atoms): 23 s on 8 vCPUs (AMD EPYC).", "the guest's own crystal, relaxed in PBEsol, in our DFT code (2 atoms): 16 s on 8 vCPUs (AMD EPYC)."]}